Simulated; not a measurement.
{"title": "A matched pair for the selective deposition of Ru: Ru(acac)₂(CO)₂, with no inhibitor, on oxidised Mo and on SiO₂", "precursor": "Ru(acac)₂(CO)₂ [bis(acetylacetonato)dicarbonylruthenium]", "co-reactant": "H₂ [hydrogen]", "series": ["Selective deposition: Ru(acac)₂(CO)₂ [bis(acetylacetonato)dicarbonylruthenium], with no inhibitor, on two surfaces. The first is each member in turn, and the second is amorphous SiO₂ with 4.1 OH per nm²", "Selective deposition: each precursor, with no inhibitor, on two surfaces. The first is amorphous MoO₃ with 4.1 OH per nm² (a model of molybdenum's native oxide), and the second is amorphous SiO₂ with 4.1 OH per nm²"], "method": "Plane-wave PAW DFT, on periodic slabs. Learned potentials quenched any glass and proposed the poses and paths, and r²SCAN+rVV10 refined the lowest, so it gives the structures, bond lengths and charges. The other functionals' energies are single points on those structures, with hybrids only where the slab has a gap. A lower pose or path may exist, and only a few sorts of first reaction were searched.", "known_errors": "Such calculations failed our test of whether they predict a measured selectivity. A kinetic rule, which we fixed beforehand, turned their energies into a call of growth on one surface, on the other, or with no selectivity. It was right for 22 of 50 published cases (44%), where always saying “no selectivity” is right for 25. Of the 25 selective cases it got 6 and had 3 backwards, and it called 9 of the other 25 selective. Where all the functionals agreed it was right for 19 of 38. On 24 further cases it got 11, as does that same guess. This tests the slabs, the energies and that rule together, and says nothing of any one energy's accuracy. The simpler comparisons of rates that are given here weren't tested themselves, and neither they nor the methods' agreement should be read as a forecast of whether or where a film grows. Each surface is one small, ideal patch, which is taken to stay as it is. A rate is that of the most reactive site that was found, however scarce, so a face with few such sites can seem as reactive as one with many. Steps, grain boundaries, dirt, later reactions, the precursor's decomposition in the gas and the growth of nuclei are left out, so a ratio of first steps' rates isn't a film's selectivity. This method's transition states missed our check against measurements: r²SCAN+rVV10 put 18 of 19, mostly of small molecules on silicon and metals, lower against the gas than experiments do, and was off by 0.38 eV on average (76% of their mean size, or 3.7 decades in a rate at 250 °C), and rev-vdW-DF2 by 0.30 eV (59%). A second check judged r²SCAN+rVV10's mean errors by pass marks that we fixed beforehand. Its measurements are mostly of small molecules, and its desorptions mostly of weakly bound ones, near 200 K. The 55 free-energy barriers to desorption from metals were 22% off, mostly too high, which passes, but is no better than guessing one value for all (rev-vdW-DF2 was 30% off, mostly too low, and misses). Without Au and Ag r²SCAN+rVV10's error is 32%, which would miss. The 31 on bare oxides and graphite were 18% off, which passes (rev-vdW-DF2 was 29% off, and misses). The 20 prefactors of desorption were 1.5 decades off, mostly too high, which only just passes, but is no better than guessing one value for all. The 16 free-energy barriers to a first reaction on metals were 26% off, mostly too low, which misses (rev-vdW-DF2 was 26% off, mostly too low, and misses). The 14 free-energy barriers to a layer's decomposition on metals were 51% off, mostly too high, which misses, and is no better than guessing one value for all (rev-vdW-DF2 was 50% off, and misses). The worst was four times too high, in a perfect layer that left its fragments no free site, and 3 more layers gave no value. The 10 chances that a precursor reacts at a collision were 4.2 decades off, too high in 8, which misses, and is no better than guessing one value for all (rev-vdW-DF2 was 4.0 decades off, too high in 8, and misses). About half of those references are our estimates from the dose that saturates a face, whereas the calculation is for its best site. The 12 chances that H₂ or CH₄ reacts at a collision with a metal were 1.6 decades off, too high in 12, which passes (rev-vdW-DF2 was 1.0 decades off, too high in 10, and passes). The 43 full layers' densities were 27% off, which misses. On metals the outcome was right for 42 of 43 molecules that react on heating, and 18 of 27 that leave whole, which misses. Another 5 of its slowest cases hadn't ended. No rate was checked for a precursor of Mo, Ru or Hf, on a native oxide, or for any precursor on a layer. The SiO₂ slab isn't in its lowest form. The values here count from the slab as it was prepared, unless they say otherwise.", "definitions": "Energies are electronic ones, in eV, with no zero-point term. A binding energy, a top and a reaction energy count from the surface and the molecule apart, and are negative where they lie lower. A reaction's top is its highest saddle, or what stands in for one, and its products may lie higher still. Its barrier is that top above the whole molecule's bound state, as it's given. No barrier was searched between that state and the gas or a path's start, so the desorption barrier is taken as the binding's size. A reaction's values are those of the site where its path was followed, and its product may lie lower at another. A table of the fastest reaction's rates takes each method's own fastest at each temperature. A star marks what is bound to the surface, and ·H a molecule or ligand that has taken up a hydrogen.", "rates": {"about": "Rates are by transition-state theory, from each named method's energies on r²SCAN+rVV10's structures, with a value for each temperature. The spread is the range of the methods' logarithms. rev-vdW-DF2 and optB88-vdW are close kin, so their agreement shows little. Gases are ideal, with their translation, rigid rotation, symmetry number and spin. Calculated vibrations are r²SCAN+rVV10's harmonic ones, of the whole molecule and of the surface's light atoms that it engages. A small imaginary one counts as real, and any under 50 cm⁻¹ is raised to that. Estimated vibrations come from a rule of ours, which turns a gas's rigid motions into soft vibrations and is fitted to calculated ones, so their prefactors are only typical ones. On 919 calculated states, most of them outside that fit, it misses the free energy's thermal part by 12% on average (about 13-fold in a rate at 280 °C), and by far more with bulky ligands, so it's shifted to match a like calculated state where there is one. Every site is taken to cover 0.2 nm², to match the calculated one, to ignore its neighbours and to trap each molecule that strikes it while it's empty. Desorption follows from that by detailed balance. “At once” marks a constant over kT/h, about 10¹³ s⁻¹, where this theory fails and no spread is given. A reaction's rate is how fast an unreacted site is converted for good, if that were its only reaction. A product can fall back until its by-product leaves, or until a further step uses it up, which is assumed to take a second. Only the time that a site spends unreacted is counted, so a rate can exceed that step's. The rate includes the wait for a molecule, so it can't exceed the collisions, and methods that all reach that limit may still differ on the barrier. Tunnelling, other conformers and a weakly bound molecule's free gliding are left out, so the spread isn't the whole error. These are single steps on an ideal face, and not rates of growth.", "celsius": [150, 250, 350], "pressures_Pa": {"co-reactant": 100}}, "surfaces": {"oxidised Mo": {"is": "amorphous MoO₃ with 4.1 OH per nm² (a model of molybdenum's native oxide)", "note": "This is one patch of 1.5 nm² of one glass, whose sites differ from each other and from other patches'. It has a hollow about 5 Å deep. All of its Mo is Mo(VI), where a real native oxide has lower oxides and the metal beneath it, which can take or give electrons.", "slab's_band_edges_from_the_vacuum_eV": {"r²SCAN+rVV10": {"highest_filled": -8.36, "lowest_empty": -6.07}, "HSE06-D3(BJ)": {"highest_filled": -9.15, "lowest_empty": -5.84}}}, "SiO₂": {"is": "amorphous SiO₂ with 4.1 OH per nm²", "note": "This is one patch of 1.5 nm² of one glass, whose sites differ from each other and from other patches'. It has strained small rings, and hollows about 5 Å deep.", "slab's_band_edges_from_the_vacuum_eV": {"r²SCAN+rVV10": {"highest_filled": -8.15, "lowest_empty": -1.93}, "HSE06-D3(BJ)": {"highest_filled": -9.09, "lowest_empty": -1.75}}}}, "precursor_on_the_clean_surfaces": {"oxidised Mo": {"cell": "1.46 nm², 105 atoms before the gas, 1×1 k-points and 540 eV", "doubts": ["Some of these results are doubtful; see the notes after them."], "whole_molecule": {"held_by": "2 hydrogen bonds between its O and the face's H", "shortest_distances_Å": {"its O to the face's H": 1.51}, "bader_charge_of_the_bound_molecule_e": 0.1, "binding_energy_eV": {"r²SCAN+rVV10": -1.25, "rev-vdW-DF2": -1.06, "optB88-vdW": -1.36, "HSE06-D3(BJ)": -1.26, "spread": "0.30 eV (24%)"}, "vibrations": "calculated", "desorption": {"log10_rate_constant_per_second": {"r²SCAN+rVV10": [5.9, 8.6, 10.4], "rev-vdW-DF2": [8.2, 10.5, 12.0], "optB88-vdW": [4.6, 7.5, 9.5], "HSE06-D3(BJ)": [5.8, 8.5, 10.3], "spread": [3.6, 3.0, 2.5]}}}, "fastest_reaction_by_r²SCAN+rVV10_at_250_C": {"equation": "O–H* + Ru(acac)₂(CO)₂ → O–Ru(acac)(CO)₂* + Hacac", "doubts": ["Some of these results are doubtful; see the notes after them."], "sort": "exchange of its acac with the face's O–H", "lengths_at_its_top_Å": {"O–H, parting": 1.28, "H–O, forming": 1.14, "Ru–O, forming": 2.22}, "barrier_eV": {"rev-vdW-DF2": 0.8, "optB88-vdW": 0.7, "HSE06-D3(BJ)": 0.91}, "top_eV": {"rev-vdW-DF2": -0.25, "optB88-vdW": -0.66, "HSE06-D3(BJ)": -0.35}, "reaction_energy_with_the_by_product_in_the_gas_eV": {"r²SCAN+rVV10": -0.58, "rev-vdW-DF2": -0.52, "optB88-vdW": -0.66, "HSE06-D3(BJ)": -0.78, "spread": "0.26 eV (45%)"}, "vibrations": "calculated and estimated", "notes_on_the_results": {"doubts": ["A constrained structure stands in for its transition state, so its rate is rough."]}}, "other_reactions": [{"equation": "Ru(acac)₂(CO)₂ → Ru(acac)₂(CO)* + CO", "doubts": ["Some of these results are doubtful; see the notes after them."], "r²SCAN+rVV10": {"reaction_energy_with_the_by_product_in_the_gas_eV": -0.13}, "notes_on_the_results": {"doubts": ["Its top is a constrained structure, and no saddle."]}}], "notes_on_the_results": {"doubts": ["D3's coefficients for Mo switch near these structures, by a step of about 0.18 eV for each such atom, so HSE06-D3(BJ)'s values are less sure."]}}, "SiO₂": {"cell": "1.45 nm², 101 atoms before the gas, 1×1 k-points and 540 eV", "doubts": ["Some of these results are doubtful; see the notes after them."], "whole_molecule": {"held_by": "2 hydrogen bonds between its O and the face's H", "shortest_distances_Å": {"its O to the face's H": 1.76}, "bader_charge_of_the_bound_molecule_e": 0.08, "binding_energy_eV": {"r²SCAN+rVV10": -1.33, "rev-vdW-DF2": -1.21, "optB88-vdW": -1.55, "HSE06-D3(BJ)": -1.38, "ωB97M-V": -1.39, "spread": "0.34 eV (26%)"}, "vibrations": "calculated", "desorption": {"log10_rate_constant_per_second": {"r²SCAN+rVV10": [5.7, 8.6, 10.5], "rev-vdW-DF2": [7.1, 9.7, 11.4], "optB88-vdW": [3.1, 6.4, 8.7], "HSE06-D3(BJ)": [5.1, 8.1], "ωB97M-V": [5.0, 8.0]}}}, "fastest_reaction_by_r²SCAN+rVV10_at_250_C": {"equation": "O–H* + Ru(acac)₂(CO)₂ → O–Ru(acac)(CO)₂* + Hacac", "doubts": ["Its top is the highest structure on the lowest way through all that DFT's search calculated, and may be no true saddle.", "Its rate, and any one energy for its whole equation, let the by-product leave as the product takes its settled form, which has more bonds to the face. No barrier to that was searched for, so the rate is an upper limit.", "Some of these results are doubtful; see the notes after them."], "sort": "exchange of its acac with the face's O–H", "lengths_at_its_top_Å": {"O–H, parting": 1.04, "H–O, forming": 1.41, "Ru–O, forming": 2.68}, "barrier_eV": {"r²SCAN+rVV10": 1.12, "rev-vdW-DF2": 1.08, "optB88-vdW": 1.03, "HSE06-D3(BJ)": 0.98, "ωB97M-V": 1.16, "spread": "0.18 eV (16%)"}, "top_eV": {"r²SCAN+rVV10": -0.21, "rev-vdW-DF2": -0.13, "optB88-vdW": -0.52, "HSE06-D3(BJ)": -0.4, "ωB97M-V": -0.23, "spread": "0.39 eV (186%)"}, "reaction_energy_with_the_by_product_in_the_gas_eV": {"r²SCAN+rVV10": 0.19, "rev-vdW-DF2": 0.26, "optB88-vdW": 0.15, "HSE06-D3(BJ)": 0.15, "ωB97M-V": 0.14, "spread": "0.12 eV (63%)"}, "vibrations": "calculated", "notes_on_the_results": {"doubts": ["An approximate top stands in for its transition state, so its rate is rough.", "On its path the molecule comes near its periodic image, so the values include that contact."]}}, "other_reactions": [{"equation": "Ru(acac)₂(CO)₂ → Ru(acac)₂(CO)* + CO", "r²SCAN+rVV10": {"top_eV": 0.81}}], "notes_on_the_results": {"doubts": ["D3's coefficients for Ru switch near these structures, by a step of about 0.09 eV for each such atom, so HSE06-D3(BJ)'s values are less sure."]}}}, "co_reactant_on_the_clean_surface": {"oxidised Mo": {"cell": "1.46 nm², 105 atoms before the gas, 1×1 k-points and 540 eV", "doubts": ["Some of these results are doubtful; see the notes after them."], "whole_molecule": {"held_by": "no bond or hydrogen bond, going by distances", "shortest_distances_Å": {"its H to the face's H": 2.06}, "bader_charge_of_the_bound_molecule_e": 0.01, "binding_energy_eV": {"r²SCAN+rVV10": -0.12, "rev-vdW-DF2": -0.12, "optB88-vdW": -0.14, "HSE06-D3(BJ)": -0.16, "ωB97M-V": -0.12, "spread": "0.04 eV (33%)"}, "vibrations": "calculated", "desorption": {"log10_rate_constant_per_second": {"r²SCAN+rVV10": ["at once", "at once", "at once"], "rev-vdW-DF2": ["at once", "at once", "at once"], "optB88-vdW": [12.8, 12.9, 13.0], "HSE06-D3(BJ)": [12.6, 12.7, 12.8], "ωB97M-V": ["at once", "at once", 13.1]}}}, "fastest_reaction_by_r²SCAN+rVV10_at_250_C": {"equation": "OH* + H₂ → H* + H₂O", "doubts": ["Its top is the highest structure on the lowest way through all that DFT's search calculated, and may be no true saddle.", "Some of these results are doubtful; see the notes after them."], "sort": "condensation of its H–H with the face's O–H group", "lengths_at_its_top_Å": {"H–H, parting": 1.04, "H–O, forming": 1.22, "Mo–H, forming": 2.0}, "barrier_eV": {"r²SCAN+rVV10": 1.15, "rev-vdW-DF2": 1.14, "optB88-vdW": 1.17, "HSE06-D3(BJ)": 1.1, "ωB97M-V": 1.41, "spread": "0.31 eV (27%)"}, "top_eV": {"r²SCAN+rVV10": 1.03, "rev-vdW-DF2": 1.02, "optB88-vdW": 1.03, "HSE06-D3(BJ)": 0.94, "ωB97M-V": 1.29, "spread": "0.35 eV (34%)"}, "reaction_energy_with_the_by_product_in_the_gas_eV": {"r²SCAN+rVV10": 1.98, "rev-vdW-DF2": 1.87, "optB88-vdW": 1.92, "HSE06-D3(BJ)": 1.58, "ωB97M-V": 1.69, "spread": "0.40 eV (20%)"}, "desorption_barrier_of_the_by_product_eV": {"r²SCAN+rVV10": 1.81, "rev-vdW-DF2": 1.64, "optB88-vdW": 1.67, "HSE06-D3(BJ)": 1.67, "ωB97M-V": 1.6, "spread": "0.21 eV (12%)"}, "vibrations": "calculated", "log10_prefactor_per_second_at_250_C": 10.7, "notes_on_the_results": {"doubts": ["An approximate top stands in for its transition state, so its rate is rough."]}}, "log10_rate_of_the_fastest_reaction_per_site_per_second": {"rev-vdW-DF2": [-14.7, -11.6, -8.6], "optB88-vdW": [-15.0, -12.1, -9.0], "HSE06-D3(BJ)": [-11.1, -8.8, -6.3], "ωB97M-V": [-13.1, -7.5]}, "other_reactions": [{"equation": "H₂ → H* + H*", "doubts": ["Some of these results are doubtful; see the notes after them."], "r²SCAN+rVV10": {"top_eV": 1.52, "reaction_energy_eV": 1.02}, "notes_on_the_results": {"doubts": ["At 250 °C its product mostly falls back.", "Its reaction energy is that of a lower form of the product, to which no way was calculated."]}}], "notes_on_the_results": {"doubts": ["D3's coefficients for Mo switch near these structures, by a step of about 0.18 eV for each such atom, so HSE06-D3(BJ)'s values are less sure."]}}}, "co_reactant_on_what_the_precursor_leaves_at_250_C": {"oxidised Mo": {"cell": "1.46 nm², 123 atoms before the gas, 1×1 k-points and 540 eV", "doubts": ["Some of these results are doubtful; see the notes after them."], "whole_molecule": {"held_by": "no bond or hydrogen bond, going by distances", "shortest_distances_Å": {"its H to the face's O": 2.59}, "bader_charge_of_the_bound_molecule_e": 0.0, "binding_energy_eV": {"r²SCAN+rVV10": -0.05, "rev-vdW-DF2": -0.04, "optB88-vdW": -0.06, "HSE06-D3(BJ)": -0.06, "spread": "0.02 eV"}, "vibrations": "calculated", "desorption": {"log10_rate_constant_per_second": {"r²SCAN+rVV10": ["at once", 12.9, 12.9], "rev-vdW-DF2": ["at once", 13.0, 12.9], "optB88-vdW": [12.9, 12.8, 12.8], "HSE06-D3(BJ)": [12.9, 12.8, 12.7], "spread": [null, 0.2, 0.2]}}}, "fastest_reaction_by_r²SCAN+rVV10_at_250_C": {"equation": "Ru(acac)(CO)₂* + H₂ → RuH(CO)₂* + Hacac", "doubts": ["Some of these results are doubtful; see the notes after them."], "sort": "transfer of its hydrogen to the fragment's acac", "lengths_at_its_top_Å": {"H–H, parting": 0.77, "H–O, forming": 1.74, "Ru–H, forming": 2.11}, "barrier_eV": {"r²SCAN+rVV10": 1.9, "rev-vdW-DF2": 1.9, "optB88-vdW": 1.88, "HSE06-D3(BJ)": 1.87, "spread": "0.03 eV (2%)"}, "top_eV": {"r²SCAN+rVV10": 1.85, "rev-vdW-DF2": 1.85, "optB88-vdW": 1.82, "HSE06-D3(BJ)": 1.82, "spread": "0.03 eV (2%)"}, "reaction_energy_with_the_by_product_in_the_gas_eV": {"r²SCAN+rVV10": 0.94, "rev-vdW-DF2": 0.95, "optB88-vdW": 1.12, "HSE06-D3(BJ)": 0.67, "spread": "0.45 eV (48%)"}, "desorption_barrier_of_the_by_product_eV": {"r²SCAN+rVV10": 1.26, "rev-vdW-DF2": 1.18, "HSE06-D3(BJ)": 1.08}, "vibrations": "calculated", "log10_prefactor_per_second_at_250_C": 11.8, "notes_on_the_results": {"doubts": ["Another proposed path, which might be lower, came to nothing in DFT."]}}, "log10_rate_of_the_fastest_reaction_per_site_per_second": {"r²SCAN+rVV10": [-17.4, -13.1, -10.1], "rev-vdW-DF2": [-17.4, -13.1, -10.1], "optB88-vdW": [-17.1, -12.8, -9.9], "HSE06-D3(BJ)": [-17.0, -12.8, -9.9], "spread": [0.4, 0.3, 0.2]}, "notes_on_the_results": {"doubts": ["D3's coefficients for Mo switch near these structures, by a step of about 0.18 eV for each such atom, so HSE06-D3(BJ)'s values are less sure."]}}, "SiO₂": {"cell": "1.45 nm², 119 atoms before the gas, 1×1 k-points and 540 eV", "doubts": ["Some of these results are doubtful; see the notes after them."], "whole_molecule": {"held_by": "2 bonds between its H and the face's Ru", "shortest_distances_Å": {"its H to the face's Ru": 1.74}, "its_most_stretched_bond": "H–H, by 13%", "bader_charge_of_the_bound_molecule_e": 0.06, "binding_energy_eV": {"r²SCAN+rVV10": -0.4, "rev-vdW-DF2": -0.38, "optB88-vdW": -0.48, "HSE06-D3(BJ)": -0.61, "ωB97M-V": -0.5, "spread": "0.23 eV (58%)"}, "vibrations": "calculated"}, "fastest_reaction_by_r²SCAN+rVV10_at_250_C": {"equation": "Ru(acac)(CO)₂* + H₂ → RuH(CO)₂* + Hacac", "doubts": ["Its top is the highest structure on the lowest way through all that DFT's search calculated, and may be no true saddle.", "Some of these results are doubtful; see the notes after them."], "sort": "transfer of its hydrogen to the fragment's acac", "lengths_at_its_top_Å": {"H–H, parting": 1.12, "H–O, forming": 1.25, "Ru–H, forming": 1.67}, "barrier_eV": {"r²SCAN+rVV10": 0.87, "rev-vdW-DF2": 0.82, "optB88-vdW": 0.88, "HSE06-D3(BJ)": 0.85, "ωB97M-V": 0.98, "spread": "0.16 eV (18%)"}, "top_eV": {"r²SCAN+rVV10": 0.47, "rev-vdW-DF2": 0.44, "optB88-vdW": 0.4, "HSE06-D3(BJ)": 0.23, "ωB97M-V": 0.48, "spread": "0.25 eV (53%)"}, "reaction_energy_with_the_by_product_in_the_gas_eV": {"r²SCAN+rVV10": 0.74, "rev-vdW-DF2": 0.67, "optB88-vdW": 0.89, "HSE06-D3(BJ)": 0.42, "ωB97M-V": 0.73, "spread": "0.47 eV (64%)"}, "desorption_barrier_of_the_by_product_eV": {"r²SCAN+rVV10": 1.38, "optB88-vdW": 1.55, "HSE06-D3(BJ)": 1.33, "ωB97M-V": 1.43}, "vibrations": "calculated", "log10_prefactor_per_second_at_250_C": 12.9, "notes_on_the_results": {"doubts": ["An approximate top stands in for its transition state, so its rate is rough."]}}, "log10_rate_of_the_fastest_reaction_per_site_per_second": {"r²SCAN+rVV10": [-2.6, -1.4, -0.6], "rev-vdW-DF2": [-2.2, -1.1, -0.4], "optB88-vdW": [-2.2, -0.8, 0.0], "HSE06-D3(BJ)": [0.3, 0.9], "ωB97M-V": [-2.6, -0.7]}, "notes_on_the_results": {"doubts": ["The face has rearranged under the bound molecule, in that 1 of its Ru–O bonds parted. The binding includes that, and no barrier to it was searched for.", "D3's coefficients for Ru switch near these structures, by a step of about 0.09 eV for each such atom, so HSE06-D3(BJ)'s values are less sure."]}}}, "comparison": {"about": "These are calculated steps on ideal slabs, and no forecast of whether or where a film grows, even where the methods agree. A rule that we built on such steps called 22 of 50 published cases of selective deposition rightly (44%), where always saying “no selectivity” gets 25. What follows comes from the same states as the rates above. The precursor's uptake is how often an empty site gains it for at least a second. Where the bound molecule stays that long, every collision is assumed to count, less any that a calculated saddle before that state turns back. Otherwise it's the collisions times the chance of its likeliest reaction that leaves its central atom there. It has a range where a product can fall back or carry that atom off, or where the whole molecule, if it ignored its neighbours, would fill most sites but leaves within a second, as the further step that uses that state up takes a second or no time. Where r²SCAN+rVV10 has a by-product leave within that second, its calculated exit is the further step, and gives no range.", "log10_of_the_precursor's_uptake_on_oxidised Mo_over_that_on_SiO₂": {"rev-vdW-DF2": [0.2, 0.0, -0.1], "optB88-vdW": ["-1.8 to 1.3", 0.3, 0.1], "HSE06-D3(BJ)": [-1.7]}, "at_250_C": "By r²SCAN+rVV10, on oxidised Mo the precursor is taken up by reacting (O–H* + Ru(acac)₂(CO)₂ → O–Ru(acac)(CO)₂* + Hacac), at very roughly 10^-1 s⁻¹. On oxidised Mo the top is no saddle, so the rate is rough. On SiO₂ the precursor is taken up by reacting (O–H* + Ru(acac)₂(CO)₂ → O–Ru(acac)(CO)₂* + Hacac), at very roughly 10^-2 s⁻¹. On SiO₂ the top is approximate, so the rate is rough. On SiO₂ part of that reaction's way has no calculated top, so the rate may be too high. Its calculated uptake is at least tenfold faster on oxidised Mo by r²SCAN+rVV10, but within tenfold on the two by rev-vdW-DF2 and optB88-vdW, but at least tenfold faster on SiO₂ by HSE06-D3(BJ). It's over 1 s⁻¹ on both by optB88-vdW."}, "run_times": {"about": "Measured hours of all the calculations that this pair draws on, most of which other records share. A card is a GPU.", "programs": ["dft", "dft", "PET-MAD-S 1.6.0", "dft-python", "simple-dftd3 1.7"], "r²SCAN+rVV10": {"core_hours": 917.6, "card_hours": 0.21}, "rev-vdW-DF2": {"core_hours": 28.44}, "optB88-vdW": {"core_hours": 25.85}, "HSE06-D3(BJ)": {"core_hours": 78.49, "card_hours": 0.09}, "ωB97M-V": {"core_hours": 306.69, "card_hours": 0.19}, "searches, and other runs": {"core_hours": 392.2, "card_hours": 0.36}}}